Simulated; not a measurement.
{"fragment": "IrF6", "formula": "IrF6", "covered_by": "NH*, 6 in the cell, or 5.8 a nm²", "face": "Ir(111)", "about": "Part of a network of reactions for the thermal atomic layer deposition of Ir on itself. The slab was cut from the crystal at rev-vdW-DF2's lattice (a = 3.859 Å), and is 11.1 Å thick, with its lowest 67% of atoms held. In rev-vdW-DF2's tests of this slab with Cl, CO and an adatom, a finer k-mesh than the energies' moved an energy of adsorption by up to 0.02 eV (1.0%), a wider cell (where the site was the same) by 0.05 eV (2.3%), and more held layers by 0.06 eV (2.9%), where the percentages are of those energies' mean size.", "method": "Plane-wave PAW DFT in our DFT code. rev-vdW-DF2 made the structures and vibrations, from starts that learned potentials proposed, and r²SCAN+rVV10, optB88-vdW and RPBE are single points on those structures. optB88-vdW is close kin to rev-vdW-DF2, so their agreement shows little. RPBE has no dispersion, so it binds large fragments too weakly, to the slab and to each other. A star marks what is adsorbed. Energies are electronic, with no zero-point energy unless they say so. PET-MAD ran with D3 dispersion. The slab is Ir96, with its lowest 64 atoms held, in a cell of 1.03 nm² by 30 Å, with a dipole correction. Its k-mesh is 2×2 shifted for structures and 3×3 shifted for energies, which are extrapolated from a Gaussian smearing of 0.2 eV. Each energy had a search for lower electronic states. rev-vdW-DF2's also tested for a magnet, and the other methods have spin only where it found one. In a bond or a structure the slab's atoms are marked (s) and the layer's (l), and z is from the slab's highest atom under the layer alone. Atoms count as bonded within 1.22 times the sum of their covalent radii plus 0.1 Å, and hollows of different stacking aren't told apart. Wavenumbers are with the slab held still, so by the reduced mass the stretch of a bond to one of its atoms is too low, by up to about half where that atom is much the lighter. The layer is held still too, so the stretch of a heavy atom's bond to one of its light atoms can be several times too low. The layer's copies are spectators, and whatever the equation names is added to them. Every structure has that same count, which stay whole on the slab but are arranged anew, and its energy is taken against the layer alone, as its own search arranged it, which needn't be the lowest way. What is added can squeeze the spectators into the rest of a small cell, which can cost more than on a wide face at this coverage. Only a metal atom that is added, bare or in a complex, may bond to spectators, and not if one of its ligands is their like. Any other bond to one counts as another species, and so as another step. Whether such a layer would form, or last at a process's temperature, isn't tested here.", "the_layer_alone_in_rev-vdW-DF2": {"copies_by_their_bonds": {"N to 3 Ir": 6}}, "known_errors": ["Against 9 binding energies of H, O and small molecules on Ru, Rh and Ir, derived from measurements, the mean absolute error was 0.33 eV (29% of the mean size) in rev-vdW-DF2, 0.49 (43%) in r²SCAN+rVV10, 0.33 (29%) in optB88-vdW and 0.29 (25%) in RPBE. In rev-vdW-DF2, all of them were too strong. RPBE's error is mostly that of NH₃ and two alkanes, which it binds too weakly or not at all. In rev-vdW-DF2, 7 differences between them of over 0.2 eV (0.61 on average) were 25% off, and 100% had the right sign. So rev-vdW-DF2 missed our pass mark (0.2 eV and 25%, with differences under 50% off and 85% right in sign). Trends between faces are barely tested. No measured case had a halogen, a precursor or a large ligand, or was on Mo or a compound.", "In all 26 whole reactions that were checked against tabulated enthalpies (of metal halides, carbonyls and RuO₄), all four methods put the way from the gaseous precursor to the film too far uphill, by a mean 1.6 to 1.9 eV a molecule (47% to 57% of the mean size). Their spread doesn't show this error, and how it's shared among the steps is unknown.", "That check is of clean faces. Among spectators only two values were checked, water's binding among O on Ru and CO's barrier to burning among O on Rh (with 0.44 of a layer, against the measured 0.5), and the mean absolute error was 0.18 eV (20% of the mean size) in rev-vdW-DF2, 0.33 (37%) in r²SCAN+rVV10, 0.18 (21%) in optB88-vdW and 0.27 (30%) in RPBE. These are too few for a pass.", "A lower arrangement may exist. A fragment that is no step's reactant has seldom had such a start.", "Of 161 random states and tops on covered faces, a search twice as long from another seed found one lower by over 0.1 eV for 29 (18%), by 1.12 eV at most, and only a higher one for 25. It found one for 1 of the 2 that had none.", "In 14 random cases with no spin in the narrower cells, VASP's r²SCAN+rVV10 gave the saddles' heights over their two ends within 0.008 eV of this program's on average (1.0% of their mean size), and 0.04 eV at worst."], "search": "The learned potential PET-MAD relaxed 56 starts, and then 72 changes to the lowest. The starts brought the free molecule down onto the layer or into a hole in it, or took its poses from the clean face, so a lower form may lie behind a barrier. One more had DFT's state on the clean face, held while the spectators settled. Another learned potential relaxed the lowest again. DFT relaxed 7 of the proposed structures.", "reaction": "IrF6(g) → IrF6*", "its_energy_eV": {"covered": {"rev-vdW-DF2": -3.28, "r²SCAN+rVV10": -3.94, "optB88-vdW": -3.53, "RPBE": -1.88, "range": "2.06 eV, 65% of their mean size (0.66 eV without RPBE)", "signs": "agree"}, "clean": {"rev-vdW-DF2": -2.34, "r²SCAN+rVV10": -2.91, "optB88-vdW": -2.52, "RPBE": -1.21}}, "rise_from_the_clean_face_eV": {"rev-vdW-DF2": -0.94, "r²SCAN+rVV10": -1.03, "optB88-vdW": -1.0, "RPBE": -0.66, "range": "0.37 eV, 41% of their mean size (0.09 eV without RPBE)", "signs": "agree"}, "entrance": "PET-MAD pressed the molecule through the layer onto the slab and lifted it off in several ways, and DFT relaxed only the highest point of the lowest one or two, with the height of its centre held and springs that keep its bonds from stretching far, which can raise it. A point whose layer then moved by over 0.8 Å is passed over, so the easiest way in may be lower. It lay 2.5 Å from the slab, and at -2.18 eV against the free molecule in rev-vdW-DF2. So no clear barrier over the gas was seen, but the potential may hide one further in. In rev-vdW-DF2 it takes 0.9 eV/Å to hold it there, so it's on a steep slope, and the top lies elsewhere.", "in_rev-vdW-DF2": {"bonded": "F to 1 Ir (×3)", "bonded_on_the_clean_face": "F to 1 Ir (×3)", "bonds_to_the_slab_Å": {"F3–Ir(s)": [2.17], "F6–Ir(s)": [2.17], "F7–Ir(s)": [2.17]}, "own_bonds_Å": {"Ir1–F2": 1.91, "Ir1–F3": 2.01, "Ir1–F4": 1.91, "Ir1–F5": 1.91, "Ir1–F6": 2.01, "Ir1–F7": 2.01}, "bader_charge_e": -1.46, "bader_charges_e": {"Ir1": 2.02, "F2": -0.56, "F3": -0.6, "F4": -0.56, "F5": -0.56, "F6": -0.6, "F7": -0.6}, "work_function_eV": {"the_layer_alone": 3.56, "with_it": 6.22}, "moment_of_the_cell_μB": 0.94, "wavenumbers_cm-1": "39 39 71 83 112 112 176 177 206 208 209 215 296 322 323 435 435 439 568 569 599", "to_the_nearest_spectators_Å": ["F7–N(l) 3.08", "F6–N(l) 3.08", "F3–N(l) 3.08"], "structure_Å": "Ir1 0.00 0.00 3.07; F2 1.41 0.81 4.08; F3 0.00 1.68 1.96; F4 0.00 -1.63 4.08; F5 -1.41 0.81 4.08; F6 1.45 -0.84 1.96; F7 -1.45 -0.84 1.96; Ir(s) -0.01 1.57 -0.20; Ir(s) 1.34 -0.78 -0.20; Ir(s) -1.36 -0.78 -0.20; N(l) -1.44 -3.80 1.13; N(l) 1.44 -3.81 1.13; N(l) 2.57 3.15 1.13"}, "run_times": ["a search for a fragment's layers with the learned potential PET-MAD (136 atoms): 1,955 s on 16 vCPUs (AMD EPYC).", "anneals by molecular dynamics, and relaxations with a learned potential, and not DFT (108 atoms): 122 s on one shared H100.", "relaxations with a learned potential, and not DFT, 2 runs (108 to 115 atoms): 1 to 2 s each on one shared H100.", "rev-vdW-DF2 relaxation of a slab in our DFT code, 12 runs (108 to 115 atoms): 86 to 1,220 s each on 16 vCPUs (AMD EPYC, Intel Xeon).", "rev-vdW-DF2 single point on a slab in our DFT code, with a search for lower electronic states, 3 runs (108 atoms): 41 to 806 s each on 16 vCPUs (AMD EPYC, Intel Xeon).", "a search for a fragment's poses with the learned potential PET-MAD (103 atoms): 430 s on 16 vCPUs (AMD EPYC).", "a search for a fragment's poses among spectators with the learned potential PET-MAD (115 atoms): 1,145 s on 16 vCPUs (Intel Xeon).", "a search for spectators' places around a held fragment with the learned potential PET-MAD (115 atoms): 159 s on 16 vCPUs (Intel Xeon).", "r²SCAN+rVV10 single point on a slab in our DFT code, with a search for lower electronic states (108 atoms): 210 s on 16 vCPUs (AMD EPYC).", "optB88-vdW single point on a slab in our DFT code, with a search for lower electronic states (108 atoms): 69 s on 16 vCPUs (AMD EPYC).", "RPBE single point on a slab in our DFT code, with a search for lower electronic states (108 atoms): 147 s on 16 vCPUs (Intel Xeon).", "rev-vdW-DF2 single point on a slab in our DFT code, with a search for lower electronic states, 2 runs (115 atoms): 694 to 1,274 s each on 32 vCPUs (Intel Xeon).", "rev-vdW-DF2 force constants of an adsorbate by finite differences in our DFT code, 2 runs (115 atoms): 998 to 1,370 s each on 16 vCPUs (AMD EPYC).", "r²SCAN+rVV10 single point on a slab in our DFT code, with a search for lower electronic states, 2 runs (115 atoms): 1,101 to 1,879 s each on 32 vCPUs (AMD EPYC).", "optB88-vdW single point on a slab in our DFT code, with a search for lower electronic states, 2 runs (115 atoms): 297 to 332 s each on 32 vCPUs (AMD EPYC).", "RPBE single point on a slab in our DFT code, with a search for lower electronic states, 2 runs (115 atoms): 173 to 390 s each on 32 vCPUs (AMD EPYC, Intel Xeon).", "rev-vdW-DF2 relaxation with a molecule's height held in our DFT code, with the learned potential PET-MAD choosing the steps, 2 runs (115 atoms): 1,230 to 1,520 s each on 16 vCPUs (AMD EPYC, Intel Xeon)."]}